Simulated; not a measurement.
{"formula": "ZrCuGa", "space_group": "Imm2", "property": "plasma frequency and Fermi velocity", "method": {"name": "r²SCAN", "program": "The DFT code and BoltzTraP2 26.3.1", "known_error": "In our tests on 28 metals, its plasma frequencies missed the measured ones by 13% in the median and were mostly too high, most of all in the magnets Fe and FeSn, at 1.7 and 2.6 times the measured."}, "notes": ["BoltzTraP2 interpolated the bands from 356 irreducible k-points. The sums over the Fermi surface are at 300 K, without spin–orbit coupling. The plasma frequency is Drude's, unscreened. All electrons are taken to have one mean free path λ, which isn't calculated. Correlations that make electrons heavier are left out."], "values": {"plasma_frequency_eV": 3.84, "rms_fermi_velocity_1e5_m_per_s": 4.17, "resistivity_times_mean_free_path_1e-16_ohm_m2": 14.6, "lowest_plasma_frequency_eV": 3.09, "highest_plasma_frequency_eV": 4.33, "resistivity_times_mean_free_path_along_best_axis_1e-16_ohm_m2": 11.0, "resistivity_times_mean_free_path_along_worst_axis_1e-16_ohm_m2": 23.2}, "structure": {"cell": {"a": 4.172, "b": 6.492, "c": 7.252}, "sites": [["Zr", "2a", 0, 0, 0], ["Zr", "2b", 0, 0.5, 0.0459], ["Cu", "4d", 0, 0.21, 0.355], ["Ga", "4d", 0, 0.2717, 0.6867]], "relaxed_in": "r²SCAN", "starting_structure": "a calculated one from the Alexandria database"}, "ground_state": {"method": "r²SCAN", "program": "dft", "energy_above_hull_meV_per_atom": 7, "magnetic_order": "none"}, "notes_on_the_results": {"notes": ["The plasma frequency is 4.33 eV along b, 3.98 along c and 3.09 along a, with a root mean square of 3.84. On their own k-mesh, these sums have 0.53 states per eV and atom at the Fermi level.", "The resistivity times λ is 11.0 × 10⁻¹⁶ Ω m² along b, 14.2 along c and 23.2 along a, with a harmonic mean of 14.6.", "The remaining notes are on the crystal's structure and ground state.", "The crystal lies 7 meV per atom above another structure of this formula, one built by analogy with a form of ZrAuGa, in space group P-6m2."]}, "run_times": {"this_property": ["r²SCAN single point with band energies (6 atoms, 500 k-points, bands at 136 k-points): 24 s on 4 vCPUs (AMD EPYC).", "r²SCAN single point with band energies, 2 runs (6 atoms, 500 k-points): 11 s (bands at 320 k-points) and 13 s (bands at 356 k-points) on 16 vCPUs (AMD EPYC).", "BoltzTraP2, band interpolation and Boltzmann transport, 2 runs (6 atoms, 5 bands): 4 s (136 irreducible k-points) and 4 s (356 irreducible k-points) on 4 vCPUs (AMD EPYC).", "Together these used 8.5 vCPU-minutes."]}}